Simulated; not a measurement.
{"formula": "MnInF5", "space_group": "Immm", "property": "orbital make-up of the electronic states", "method": {"name": "r²SCAN+U (U = 1.7 eV on Mn), with Löwdin's projections of the states", "program": "our DFT code", "known_error": "In our tests on eleven compounds of Cr to Ni, VASP's U, which acts on other orbitals than our DFT code's, gave the d states 1 to 9 points more of the valence edge, in one made the lowest empty state another band's, and moved the d states' centre up by up to 0.4 eV and the anion's p down by up to 0.6 in the five where those were compared, while another choice of orbitals often changes a share by 10 to 60% of itself."}, "notes": ["Our DFT code projects the states on free atoms' orbitals, made orthogonal by Löwdin's method, and our own script averages over energy, so counts and shares are approximate.", "A shell's centre is the mean energy of the middle 80% of its filled states, over all its element's atoms, and its marks are the means around their 10% and 90% points. Its count includes its share of the bonds, so a formally empty shell has one too.", "What a shell has below the lowest energy that is counted, as in the 2s bands of N, O and F, is left out, so its count can be short.", "Energies are from the valence-band top, and states are counted down to −12 eV, or −17 for In 5s. A shell may have gaps between its marks, so its centre is a mean and needn't be a level. Weight in a distant band can pull a mark far out, and the centre too.", "The U lowers the filled states of the shell that it acts on and raises the empty ones, so these figures depend on its size.", "The shares of the highest filled and the lowest empty state are means over any states that are degenerate with them. Those within 0.3 eV can differ, since a flatter band nearby can outweigh that state.", "These states are calculated without spin–orbit coupling, which would split In 5p.", "The remaining notes are on the crystal's structure and ground state.", "In our tests on five chlorides and bromides, the gap in r²SCAN with a U was up to 1.5 eV too narrow. We have tested no fluoride, whose gap may be several eV too narrow.", "r²SCAN+U can choose the wrong magnetic order, or give one to a crystal that really has none."], "caution": "Some of these results are doubtful; see the notes after them.", "structure": {"cell": {"a": 4.033, "b": 6.655, "c": 8.089}, "sites": [["Mn", "2a", 0, 0, 0], ["In", "2c", 0.5, 0.5, 0], ["F", "2d", 0.5, 0, 0.5], ["F", "4h", 0, 0.3113, 0.5], ["F", "4i", 0, 0, 0.2436]], "relaxed_in": "r²SCAN+U (U = 1.7 eV on Mn)", "starting_structure": "a guess, made by putting other elements into a known structure and scaling its cell"}, "values": {"filled_shells": {"Mn 3d": {"electrons_per_atom": 5.1, "centre_eV": -2.05, "lower_mark_eV": -4.4, "upper_mark_eV": -0.5}, "In 5s": {"electrons_per_atom": 0.4, "centre_eV": -6.77, "lower_mark_eV": -7.3, "upper_mark_eV": -4.2}, "In 5p": {"electrons_per_atom": 0.5, "centre_eV": -4.84, "lower_mark_eV": -6.3, "upper_mark_eV": -3.2}, "F 2p": {"electrons_per_atom": 5.6, "centre_eV": -3.74, "lower_mark_eV": -5.6, "upper_mark_eV": -2.6}}, "shares_within_0.3_eV_of_the_valence_band_top_percent": {"Mn 3d": 66, "F 2p": 28, "In 5s": 1, "the rest": 5}, "shares_within_0.3_eV_of_the_conduction_band_bottom_percent": {"In 5s": 42, "F 2p": 5, "In 5p": 3, "Mn 3d": 1, "the rest": 49}, "shares_of_the_highest_filled_state_percent": {"Mn 3d": 62, "F 2p": 32, "the rest": 5}, "shares_of_the_lowest_empty_state_percent": {"In 5s": 43, "F 2p": 3, "Mn 3d": 1, "the rest": 52}}, "ground_state": {"method": "r²SCAN+U", "program": "our DFT code", "energy_above_hull_meV_per_atom": 82, "magnetic_order": "antiferromagnetic"}, "notes_on_the_results": {"notes": ["The rest of the states lies in shells that aren't named, such as most elements' outer s, or in no orbital, as between the atoms. At the conduction-band bottom it is so large that the named shells are a poor description. Most metals' empty p shells aren't projected on, so their neighbours' counts and shares take in part of that weight.", "The remaining notes are on the crystal's structure and ground state.", "Another structure of this formula, one built by analogy in space group Cmcm, lies 9 meV per atom below the crystal."]}, "run_times": {"this_property": ["Our DFT code, r²SCAN+U single point with density of states (14 atoms, 100 k-points, 968-point k-mesh for the density of states, spin-polarised): 50 s on 16 vCPUs (AMD EPYC)."]}}